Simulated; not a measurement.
{"material": "amorphous Lu₀.₆La₀.₄O₁.₅ on 4H-SiC", "family": "amorphous insulators on GaN and silicon carbide", "design": {"channel": "4H-SiC", "host": "Lu", "guest": "La", "share": 0.4, "nitrogen": 0}, "what": "band alignment of amorphous Lu₀.₆La₀.₄O₁.₅ on 4H-SiC(0001)", "method": "The line-up is the mean of 10 stacks in r²SCAN, and the insulator's edges are the median of 6 vibrating cells in dielectric-dependent PBE0. All were quenched with the learned potential PET-MAD. The channel's edges are HSE06's, with spin–orbit coupling. The code is our DFT code, but for the channel's lattice and spin–orbit shift and the permittivity, which are VASP's. The interfaces are abrupt, with no interlayer. A stack has a gap if r²SCAN gives it over 0.3 eV at its one k-point. The others are averaged in, and the barriers are unsound if they are the majority. The optical permittivity is from r²SCAN in VASP.", "check_against_measurements": {"summary": "Barriers for holes were compared with 18 photoemission values from three groups, mostly of simple oxides on GaN. A change of insulator within one group's values was 0.63 eV off, against 1.03 eV for predicting no change, but among the metal oxides alone it was hardly better than predicting no change. Barriers for electrons failed the same check (1.6 eV off, no better than no change), and oxynitrides, the interface's own dipole and the other properties are unchecked.", "properties": {"barrier for holes": {"bar": "missed, with an error in a change of 0.63 eV, where 0.5 was allowed and predicting no change gives 1.03", "least_change_taken_as_resolved": "0.65 eV"}}, "failed": {"barrier for electrons": "an error in a change of 1.63 eV, against a bar of 0.50 and 1.60 for predicting no change"}}, "known_limit": "Against 12 measured cases on GaN and SiC, ten of this method's conduction edges were within about 0.8 eV, as often high as low. MgO's was about 3 eV too low, and that of an oxide of Al and Ti 1.5 eV too high. So a change in the barrier for electrons between insulators was no better than predicting none.", "caveats": ["By our own rule, a cell is partly crystallised if its cations' strongest Bragg peak is over half a perfect crystal's. Glassy ones have 0.15 to 0.4 of it, and some lie between.", "The hybrid's gaps of these glasses can miss those of real films by about 2 eV either way. Silica's is 9.9 eV against a measured 8.9 (Afanas'ev and Stesmans, 2000), and MgO's barriers on GaN are 2.3 eV for holes and 0.1 for electrons, against a measured 1.2 and 2.8 (Supardan and colleagues, 2019)."], "caution": "Some of these results are doubtful; see the notes after them.", "percent_of_stacks_with_a_gap": 100.0, "channel_gap_ev": 3.137, "values": {"electron_barrier_ev": 0.068, "hole_barrier_ev": 2.102, "insulator_gap_ev": 5.307, "density_g_cm3": 7.751, "optical_permittivity": 3.856}, "standard_errors_of_sampling": {"electron_barrier_ev": 0.094, "hole_barrier_ev": 0.097, "insulator_gap_ev": 0.104, "density_g_cm3": 0.066, "optical_permittivity": 0.033}, "partly_crystallised_but_counted_with_the_rest": {"stacks": "5 of 10", "cells_of_the_glass": "0 of 6"}, "definitions": "The barrier for holes is the channel's valence edge less the insulator's, and that for electrons is the insulator's conduction edge less the channel's. By our own rule, the glass's valence edge passes over one filled level for every 20 anions, which in oxides usually puts it 0.2 to 0.7 eV under the highest, and with nitrogen can put it further. Its conduction edge passes over up to as many empty levels that are spread over fewer than ten atoms.", "notes_on_the_results": {"caveats": ["Half or more of this design's stacks partly crystallised, so its mean barriers aren't those of a wholly amorphous insulator."]}, "run_times": ["r²SCAN and HSE06 on the channel's crystal in our DFT code (8 atoms): 8 s on 16 vCPUs (Intel Xeon).", "melt, quench and vibrations of the glass with PET-MAD, 6 runs (95 atoms): 1,425 to 1,650 s each on 4 vCPUs (AMD EPYC).", "r²SCAN relaxation of the glass in our DFT code, 6 runs (95 atoms): 229 to 767 s each on 16 vCPUs (AMD EPYC, Intel Xeon).", "levels of the glass in our DFT code, once with HSE06 and twice with dielectric-dependent PBE0, 6 runs (95 atoms): 422 to 898 s each on 16 vCPUs (AMD EPYC).", "melt and quench of the insulator on the channel with PET-MAD, 10 runs (270 atoms): 1,257 to 2,794 s each on 16 vCPUs (AMD EPYC).", "r²SCAN relaxation of the stack in our DFT code, 10 runs (366 atoms): 261 to 1,275 s each on 16 vCPUs (AMD EPYC, Intel Xeon)."]}